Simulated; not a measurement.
{"formula": "Y4TeSeS2", "space_group": "P2/m", "property": "relaxed structure and formation energy", "method": {"name": "r²SCAN", "program": "dft", "known_error": "On compounds other than oxides and halides in our tests, it missed measured formation enthalpies by 0.06 eV per atom and volumes by 1.6% on average. Its competing phases and elements may have used any of our builds. Put on one zero, their energies agreed within 0.13 meV per atom in nine of ten, but about one magnetic run in fifty ended in another state."}, "notes": ["A learned potential took the relaxation's first steps, and DFT finished it. No distortion of lower symmetry was looked for, except any that an order of spins or orbitals brings, so the crystal may be unstable against one.", "The values with spin–orbit coupling rest on a further run, with no atom moved. All the others leave it out.", "The hull is built from a list of measured and predicted phases of these elements, in the same method. Most of those were relaxed by a learned potential and then loosely by DFT, which in a few left the potential's cell as it was.", "In our tests the cohesive energies of 22 transition metals missed by 0.4 eV per atom on average, and a compound carries its elements' errors in proportion.", "The states at the Fermi level are averaged over about 0.1 eV.", "A label such as Y1 counts that element's sites, in the structure's order.", "Our list of phases has no other structure of this formula, so none was compared."], "values": {"formation_energy_eV_per_atom": -2.016, "energy_above_hull_meV_per_atom": 33, "cohesive_energy_eV_per_atom": 5.41, "band_gap_eV": 0.0, "states_at_fermi_level_per_eV_per_atom": 0.3, "unenhanced_sommerfeld_coefficient_mJ_per_K2_per_mol_of_atoms": 0.7, "density_g_per_cm3": 5.45, "volume_Å3_per_atom": 23.87, "magnetic_order": "none", "formation_energy_with_spin_orbit_eV_per_atom": -2.013, "band_gap_with_spin_orbit_eV": 0.0, "states_at_fermi_level_with_spin_orbit_per_eV_per_atom": 0.3, "dimensions_of_bonding": 3, "is_polar": false, "nearest_neighbours_Å": {"Y–S": 2.68, "Y–Se": 2.99, "Y–Te": 3.08}, "neighbours": {"Y1": "3 S (1 at 2.68 and 2 at 2.79 Å), 2 Se at 2.99 Å, 1 Te at 3.08 Å and 2 Y at 3.69 Å [YS₃Se₂Te octahedron, angles 84 to 95°]", "Y2": "3 S (2 at 2.69 and 1 at 2.79 Å), 1 Se at 3.00 Å, 2 Te at 3.08 Å and 3 Y (1 at 3.57 and 2 at 3.69 Å) [YS₃SeTe₂ octahedron, angles 82 to 97°]", "Te": "6 Y at 3.08 Å", "Se": "6 Y (4 at 2.99 and 2 at 3.00 Å)", "S1": "6 Y at 2.79 Å", "S2": "6 Y (2 at 2.68 and 4 at 2.69 Å)"}, "lowest_mixture_of_other_formulas": [{"formula": "Y2SeS", "space_group": "R-3m", "share_of_atoms": 0.5, "formation_energy_eV_per_atom": -2.153, "structure_is_from": "Alexandria"}, {"formula": "Y2TeS", "space_group": "P6_3/mmc", "share_of_atoms": 0.5, "formation_energy_eV_per_atom": -1.946, "structure_is_by_analogy": true}], "energy_above_that_mixture_meV_per_atom": 33}, "structure": {"cell": {"a": 7.018, "b": 4.032, "c": 7.137, "beta": 108.97}, "sites": [["Y", "2m", 0.2506, 0, 0.7163], ["Y", "2n", 0.2747, 0.5, 0.2916], ["Te", "1a", 0, 0, 0], ["Se", "1e", 0.5, 0.5, 0], ["S", "1f", 0, 0.5, 0.5], ["S", "1g", 0.5, 0, 0.5]], "relaxed_in": "r²SCAN", "before_relaxation": {"source": "a calculated one from the Alexandria database", "space_group": "P2/m", "cell": {"a": 7.05, "b": 4.033, "c": 7.155, "beta": 108.91}, "sites": [["Y", "2m", 0.2501, 0, 0.7166], ["Y", "2n", 0.2738, 0.5, 0.291], ["Te", "1a", 0, 0, 0], ["Se", "1e", 0.5, 0.5, 0], ["S", "1f", 0, 0.5, 0.5], ["S", "1g", 0.5, 0, 0.5]]}}, "notes_on_the_results": {"notes": ["Through its 1 Te, 2 Se and 3 S, Y1 shares edges with 12 Y, and corners with 6 Y (Y–S/Se/Te–Y 180°). Through its 2 Te, 1 Se and 3 S, Y2 shares edges with 12 Y, and corners with 6 Y (Y–S/Se/Te–Y 180°).", "The formation energy is relative to hcp Y (ferromagnetic in r²SCAN, unlike the real metal; the moments lower that metal by about 40 meV per Y atom), trigonal Te, trigonal Se and orthorhombic S₈.", "No lower state came from starting with parallel spins.", "It has no gap, as the valence and conduction bands overlap, by at least 0.50 eV.", "With spin–orbit coupling it has no gap, as the valence and conduction bands overlap by at least 0.50 eV. Without it there is none, as they overlap by at least 0.50 eV. The two overlaps come from different k-points, so a change in them needn't all be the coupling's."]}, "run_times": {"relaxation_and_ground_state": ["The learned potential PET-MAD, first guess at the structure, which DFT may not use (8 atoms): 12 s on 4 vCPUs (AMD EPYC).", "r²SCAN single point, 4 runs (8 atoms): from 10 s (168 k-points, light settings) to 22 s (168 k-points, spin-polarised, light settings) on 4 vCPUs (AMD EPYC), summing to 65 s.", "r²SCAN single point (8 atoms, 432 k-points): 14 s on 16 vCPUs (AMD EPYC).", "r²SCAN relaxation (8 atoms, 224 k-points, 5 steps): 13 s on 16 vCPUs (AMD EPYC).", "r²SCAN single point with band energies, 2 runs (8 atoms, 240 k-points): 10 s (bands at 324 k-points) and 20 s (bands at 1,061 k-points) on 16 vCPUs (AMD EPYC).", "r²SCAN single point with band energies, 2 runs (8 atoms, 240 k-points): 17 s (bands at 40 k-points) and 21 s (bands at 60 k-points) on 4 vCPUs (AMD EPYC).", "r²SCAN single point with density of states (8 atoms, 96 k-points, 768-point k-mesh for the density of states): 10 s on 16 vCPUs (AMD EPYC).", "r²SCAN+SOC single point with density of states (8 atoms, 96 k-points, 768-point k-mesh for the density of states): 33 s on 16 vCPUs (AMD EPYC).", "r²SCAN+SOC single point with band energies (8 atoms, 96 k-points, bands at 15 k-points): 11 s on 16 vCPUs (AMD EPYC).", "Together these used 37 vCPU-minutes."]}}